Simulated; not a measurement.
{"material": "amorphous AlTaO₄ on InGaSb₂", "family": "amorphous insulators on silicon, germanium and other cubic channels", "design": {"channel": "InGaSb2", "host": "Ta", "guest": "Al", "share": 0.5, "nitrogen": 0}, "what": "one periodic stack of amorphous AlTaO₄ and InGaSb₂(001), with two interfaces", "formula": "Al29Ga24In24Ta29O128Sb40", "method": "A stack is periodic, with two abrupt interfaces on InGaSb₂(001), and has no native oxide, interlayer, hydrogen or fixed charge. Both of the channel's faces end in Ga and In. The insulator has just enough extra anions to take the electrons of the faces' cut bonds. The channel is an unstrained, ordered cell of eight atoms, and not a random alloy. The insulator was melted and quenched between the faces by the learned potential PET-MAD, with every mass set to 25 u, under restraints that keep the channel whole, its back bonds free of anions, the anions apart and the film unpolarised. Then r²SCAN relaxed it for up to about eight steps at one k-point, with the channel's inner planes held, and lined up the two sides by the potentials at their atoms. The insulator's edges are medians over 6 cells of the glass alone, which PET-MAD quenched and r²SCAN relaxed. They are from PBE0 with 1/ε∞ of exact exchange, in one snapshot of PET-MAD's zero-point and 300 K vibrations. The channel's edges are HSE06's at r²SCAN's lattice, with the valence edge raised as spin–orbit coupling raises r²SCAN's. The code is our DFT code, but for the channel's lattice and spin–orbit shift and the glass's ε∞, which are VASP's.", "check_against_measurements": {"summary": "This method failed its check, against internal photoemission from one group on 12 channels and photoemission from seven groups on silicon. Between channels, a change in the insulator's conduction edge over the channel's valence edge was 0.68 eV off (root mean square), where 0.5 was allowed and predicting no change gives 0.70. A change of insulator was 0.69 eV off for electrons, against 0.64, and 0.87 for holes, against 0.92. Without silica, both were about twice as far off as predicting no change. Against internal photoemission, the conduction edges of insulators other than silica lay 0.5 eV too low on silicon, on average, and 0.5 eV too high on germanium. Barriers for holes were 0.7 eV too high on average, and Al₂O₃'s and HfO₂'s on silicon 0.9 to 2.3 eV too high. Nine of the alloy channels weren't compared, SiGe among them. The channel's gap, which the barrier for electrons subtracts, is unchecked, as are the density, the permittivity and the bonds.", "properties": {}}, "caveats": ["The potential feels no long-range field, and it sets where the ions near the interface end up, and so the interface's dipole. Melting eight pairs again in r²SCAN moved their mean barriers by up to 0.7 eV, and the standard errors leave that out.", "A stack has a gap if r²SCAN gives it over 0.3 eV at its one k-point. The others are averaged in, and the mean is unsound if they are the majority.", "By our own rule, a cell is partly crystallised if its cations' strongest Bragg peak is over half a perfect crystal's. Glassy ones have 0.15 to 0.4 of it, and some lie between.", "The hybrid's gaps of these glasses can miss those of real films by about 2 eV either way. Silica's is 9.9 eV against a measured 8.9 (Afanas'ev and Stesmans, 2000)."], "caution": "Some of these results are doubtful; see the notes after them.", "this_stack": {"electron_barrier_ev": 2.301, "hole_barrier_ev": 3.941, "r2scan_gap_at_one_k_point_ev": 1.118}, "mean_of_all_stacks": {"electron_barrier_ev": 2.535, "hole_barrier_ev": 3.706, "percent_with_a_gap": 100.0}, "partly_crystallised": false, "strongest_bragg_peak_of_the_cations": 0.118, "mean_atom_of_the_channel_faces": {"bonds_to_insulator_anions": 2.062, "bonds_to_insulator_cations": 0.125, "bonds_along_the_face": 0.0, "share_with_under_four_bonds": 0.062}, "largest_force_left_ev_angstrom": 0.033, "quench_ps": 13.8, "structure_from_learned_potential": {"lattice_angstrom": [[12.697, 0.0, 0.0], [0.0, 12.697, 0.0], [0.0, 0.0, 35.417]], "sites_fractional": [["Ga", 0.985, 0.994, 0.4282], ["In", 0.2599, 0.2501, 0.4431], ["Ga", 0.9813, 0.471, 0.4413], ["In", 0.2956, 0.7065, 0.4695], ["Ga", 0.5694, 0.0347, 0.4427], ["In", 0.7523, 0.2505, 0.4466], ["Ga", 0.5523, 0.5156, 0.451], ["In", 0.7264, 0.7379, 0.4493], ["Sb", 0.1113, 0.3591, 0.3981], ["Sb", 0.4061, 0.1295, 0.4014], ["Sb", 0.1317, 0.8581, 0.4098], ["Sb", 0.3933, 0.6097, 0.4077], ["Sb", 0.6232, 0.3755, 0.4005], ["Sb", 0.8801, 0.1403, 0.3949], ["Sb", 0.6185, 0.8714, 0.4001], ["Sb", 0.8868, 0.6327, 0.4059], ["Ga", 0.001, 0.2506, 0.3521], ["In", 0.2518, 0.9979, 0.3621], ["Ga", 0.0061, 0.7555, 0.3603], ["In", 0.2485, 0.4981, 0.3603], ["Ga", 0.5033, 0.257, 0.356], ["In", 0.7492, 0.9988, 0.3566], ["Ga", 0.4918, 0.7465, 0.3595], ["In", 0.7573, 0.5077, 0.3593], ["Sb", 0.1164, 0.125, 0.3137], ["Sb", 0.3836, 0.375, 0.3137], ["Sb", 0.1164, 0.625, 0.3137], ["Sb", 0.3836, 0.875, 0.3137], ["Sb", 0.6164, 0.125, 0.3137], ["Sb", 0.8836, 0.375, 0.3137], ["Sb", 0.6164, 0.625, 0.3137], ["Sb", 0.8836, 0.875, 0.3137], ["Ga", 0.0, 0.0, 0.2689], ["In", 0.25, 0.25, 0.2689], ["Ga", 0.0, 0.5, 0.2689], ["In", 0.25, 0.75, 0.2689], ["Ga", 0.5, 0.0, 0.2689], ["In", 0.75, 0.25, 0.2689], ["Ga", 0.5, 0.5, 0.2689], ["In", 0.75, 0.75, 0.2689], ["Sb", 0.1164, 0.375, 0.2241], ["Sb", 0.3836, 0.125, 0.2241], ["Sb", 0.1164, 0.875, 0.2241], ["Sb", 0.3836, 0.625, 0.2241], ["Sb", 0.6164, 0.375, 0.2241], ["Sb", 0.8836, 0.125, 0.2241], ["Sb", 0.6164, 0.875, 0.2241], ["Sb", 0.8836, 0.625, 0.2241], ["Ga", 0.0, 0.25, 0.1793], ["In", 0.25, 0.0, 0.1793], ["Ga", 0.0, 0.75, 0.1793], ["In", 0.25, 0.5, 0.1793], ["Ga", 0.5, 0.25, 0.1793], ["In", 0.75, 0.0, 0.1793], ["Ga", 0.5, 0.75, 0.1793], ["In", 0.75, 0.5, 0.1793], ["Sb", 0.1164, 0.125, 0.1344], ["Sb", 0.3836, 0.375, 0.1344], ["Sb", 0.1164, 0.625, 0.1344], ["Sb", 0.3836, 0.875, 0.1344], ["Sb", 0.6164, 0.125, 0.1344], ["Sb", 0.8836, 0.375, 0.1344], ["Sb", 0.6164, 0.625, 0.1344], ["Sb", 0.8836, 0.875, 0.1344], ["Ga", 0.9982, 0.9984, 0.0881], ["In", 0.252, 0.2452, 0.0894], ["Ga", 0.995, 0.5029, 0.0915], ["In", 0.2483, 0.7545, 0.0876], ["Ga", 0.5106, 0.9916, 0.0917], ["In", 0.7489, 0.2513, 0.0889], ["Ga", 0.502, 0.4973, 0.0901], ["In", 0.7471, 0.7574, 0.0883], ["Sb", 0.1093, 0.3755, 0.0509], ["Sb", 0.3839, 0.1057, 0.0493], ["Sb", 0.1128, 0.8707, 0.0397], ["Sb", 0.386, 0.6202, 0.0446], ["Sb", 0.6011, 0.3644, 0.045], ["Sb", 0.8826, 0.1267, 0.0453], ["Sb", 0.6056, 0.8681, 0.0437], ["Sb", 0.8789, 0.6213, 0.0451], ["Ga", 0.9932, 0.2604, 0.0034], ["In", 0.2596, 0.9908, 0.9968], ["Ga", 0.025, 0.7077, 0.0002], ["In", 0.2419, 0.4956, 0.0044], ["Ga", 0.4707, 0.2404, 0.0018], ["In", 0.7325, 0.0106, 0.0015], ["Ga", 0.4976, 0.6921, 0.9875], ["In", 0.7277, 0.5011, 0.0045], ["O", 0.8208, 0.4013, 0.8722], ["Ta", 0.2222, 0.8226, 0.8428], ["Ta", 0.517, 0.3256, 0.8015], ["Ta", 0.4628, 0.7926, 0.5809], ["Al", 0.7587, 0.2979, 0.6051], ["O", 0.8335, 0.4945, 0.5378], ["O", 0.3744, 0.9908, 0.7539], ["Ta", 0.0241, 0.9384, 0.5642], ["Ta", 0.2212, 0.2058, 0.737], ["O", 0.7155, 0.0536, 0.5427], ["O", 0.3543, 0.3313, 0.6193], ["Ta", 0.7208, 0.4833, 0.8526], ["Al", 0.2947, 0.5775, 0.5605], ["Ta", 0.8421, 0.8882, 0.8486], ["O", 0.0966, 0.2367, 0.9689], ["O", 0.896, 0.9489, 0.5399], ["Al", 0.5167, 0.5143, 0.698], ["O", 0.7097, 0.329, 0.4981], ["O", 0.9412, 0.9808, 0.8279], ["O", 0.2287, 0.6249, 0.672], ["O", 0.4226, 0.9289, 0.6026], ["O", 0.5249, 0.4398, 0.4942], ["Al", 0.2738, 0.3139, 0.5781], ["O", 0.579, 0.0983, 0.6773], ["O", 0.4946, 0.1969, 0.897], ["Al", 0.4519, 0.4399, 0.6133], ["Al", 0.893, 0.7422, 0.7312], ["Ta", 0.5215, 0.753, 0.664], ["Al", 0.0287, 0.5591, 0.7661], ["O", 0.8509, 0.8235, 0.6503], ["O", 0.0044, 0.7726, 0.703], ["O", 0.3538, 0.3147, 0.984], ["O", 0.567, 0.1862, 0.9689], ["Ta", 0.1151, 0.5536, 0.856], ["Ta", 0.7854, 0.988, 0.5021], ["O", 0.1236, 0.038, 0.5464], ["O", 0.0007, 0.9472, 0.6146], ["Ta", 0.6583, 0.5901, 0.9212], ["O", 0.6644, 0.0181, 0.9418], ["O", 0.8896, 0.134, 0.7435], ["O", 0.0753, 0.4177, 0.8703], ["Ta", 0.5236, 0.0052, 0.6438], ["O", 0.8743, 0.3079, 0.9783], ["Ta", 0.9463, 0.9898, 0.7353], ["O", 0.7523, 0.5832, 0.6347], ["O", 0.5046, 0.6519, 0.7007], ["Al", 0.4025, 0.1259, 0.5078], ["O", 0.8817, 0.3868, 0.4634], ["O", 0.9642, 0.7644, 0.957], ["Ta", 0.2282, 0.9624, 0.7466], ["Al", 0.8379, 0.3753, 0.5104], ["Al", 0.3722, 0.2013, 0.8745], ["O", 0.1246, 0.6246, 0.7399], ["Ta", 0.9149, 0.4997, 0.5814], ["O", 0.9913, 0.9719, 0.6873], ["O", 0.2305, 0.3471, 0.762], ["O", 0.6562, 0.9546, 0.6298], ["O", 0.3816, 0.6906, 0.5584], ["O", 0.5171, 0.4019, 0.5718], ["O", 0.8167, 0.663, 0.7048], ["O", 0.8853, 0.9783, 0.9723], ["O", 0.3481, 0.0936, 0.8436], ["Al", 0.696, 0.3531, 0.7289], ["O", 0.6801, 0.2675, 0.5649], ["Ta", 0.197, 0.4548, 0.4966], ["O", 0.5728, 0.3222, 0.7508], ["Ta", 0.8596, 0.3622, 0.9294], ["O", 0.8648, 0.385, 0.6094], ["Al", 0.884, 0.6365, 0.8125], ["O", 0.8746, 0.8695, 0.7508], ["O", 0.3019, 0.8912, 0.9521], ["Ta", 0.9523, 0.2914, 0.7609], ["O", 0.4863, 0.8915, 0.6776], ["Ta", 0.0466, 0.2674, 0.8582], ["Ta", 0.5752, 0.34, 0.5282], ["O", 0.9131, 0.2858, 0.5362], ["O", 0.1996, 0.6397, 0.5923], ["O", 0.2681, 0.4309, 0.5497], ["O", 0.2532, 0.5965, 0.5118], ["O", 0.6699, 0.7853, 0.673], ["O", 0.5369, 0.096, 0.5921], ["O", 0.7489, 0.4766, 0.9458], ["Ta", 0.8719, 0.8675, 0.9412], ["Al", 0.9872, 0.8615, 0.6561], ["Ta", 0.4, 0.0908, 0.7945], ["O", 0.726, 0.1691, 0.6233], ["Ta", 0.1452, 0.7175, 0.6996], ["O", 0.1465, 0.2509, 0.5678], ["Al", 0.4429, 0.3064, 0.7197], ["O", 0.5726, 0.74, 0.6107], ["Ta", 0.396, 0.8165, 0.925], ["O", 0.2706, 0.252, 0.9028], ["Al", 0.2946, 0.6365, 0.63], ["O", 0.7407, 0.8212, 0.9631], ["Al", 0.3823, 0.2313, 0.6534], ["O", 0.5307, 0.1746, 0.8111], ["Ta", 0.6358, 0.05, 0.8173], ["O", 0.9641, 0.4642, 0.9369], ["O", 0.6644, 0.0957, 0.8669], ["O", 0.0766, 0.9767, 0.7594], ["O", 0.1824, 0.2885, 0.8329], ["O", 0.694, 0.0991, 0.7721], ["O", 0.238, 0.5066, 0.8305], ["O", 0.3686, 0.0196, 0.5392], ["O", 0.7236, 0.9251, 0.8206], ["O", 0.5126, 0.851, 0.5363], ["O", 0.4199, 0.4386, 0.7149], ["Ta", 0.6224, 0.1599, 0.9194], ["O", 0.2391, 0.1122, 0.7793], ["O", 0.3259, 0.1844, 0.5667], ["Al", 0.666, 0.128, 0.5794], ["O", 0.2927, 0.4065, 0.4625], ["O", 0.9407, 0.9281, 0.8951], ["Al", 0.6369, 0.2236, 0.6621], ["O", 0.7595, 0.8686, 0.8951], ["O", 0.604, 0.7249, 0.9089], ["O", 0.4724, 0.0256, 0.4814], ["O", 0.9659, 0.6294, 0.5991], ["O", 0.1164, 0.3311, 0.502], ["O", 0.385, 0.1024, 0.636], ["O", 0.7728, 0.5588, 0.8118], ["O", 0.9532, 0.2727, 0.9004], ["Al", 0.0899, 0.517, 0.9435], ["O", 0.1188, 0.6012, 0.9048], ["O", 0.5943, 0.5001, 0.8872], ["O", 0.1481, 0.7006, 0.8358], ["O", 0.3131, 0.2531, 0.6961], ["O", 0.6786, 0.3514, 0.6401], ["O", 0.5078, 0.9835, 0.8074], ["O", 0.6257, 0.6266, 0.4663], ["Al", 0.208, 0.1438, 0.5407], ["O", 0.1389, 0.9157, 0.8674], ["O", 0.3918, 0.3001, 0.8386], ["O", 0.8157, 0.3424, 0.7533], ["O", 0.6115, 0.6064, 0.9752], ["O", 0.4206, 0.4342, 0.7919], ["O", 0.5222, 0.8298, 0.9657], ["O", 0.3257, 0.8496, 0.4867], ["O", 0.2717, 0.165, 0.4954], ["O", 0.3878, 0.7376, 0.6354], ["O", 0.1934, 0.4258, 0.9532], ["Al", 0.7441, 0.9092, 0.6651], ["O", 0.905, 0.0, 0.4695], ["O", 0.223, 0.8343, 0.7166], ["O", 0.4953, 0.2247, 0.515], ["O", 0.6967, 0.0825, 0.4645], ["O", 0.6322, 0.3829, 0.8251], ["O", 0.8823, 0.7543, 0.8365], ["O", 0.0928, 0.7698, 0.6437], ["O", 0.072, 0.8015, 0.5617], ["O", 0.0883, 0.5264, 0.471], ["O", 0.7155, 0.2332, 0.7035], ["Al", 0.6742, 0.4834, 0.6526], ["O", 0.245, 0.8802, 0.7959], ["O", 0.7673, 0.6037, 0.886], ["O", 0.9643, 0.2657, 0.8128], ["O", 0.7323, 0.8589, 0.4911], ["O", 0.3584, 0.5361, 0.605], ["O", 0.5033, 0.2748, 0.6735], ["Al", 0.3987, 0.0689, 0.5856], ["O", 0.0745, 0.1269, 0.8685], ["O", 0.272, 0.1209, 0.9636], ["O", 0.5338, 0.5028, 0.6469], ["Al", 0.4212, 0.9185, 0.5088], ["O", 0.1088, 0.5988, 0.984], ["Al", 0.7803, 0.6975, 0.6607], ["O", 0.0028, 0.5594, 0.8188], ["Al", 0.0423, 0.3171, 0.5439], ["Ta", 0.2829, 0.378, 0.8095], ["Ta", 0.2379, 0.2604, 0.954], ["O", 0.3989, 0.2229, 0.7608], ["Al", 0.0815, 0.7074, 0.5985], ["O", 0.5019, 0.9108, 0.9013], ["Al", 0.7517, 0.1148, 0.7274], ["O", 0.0738, 0.2309, 0.7341], ["O", 0.0407, 0.4462, 0.564], ["Ta", 0.6267, 0.8696, 0.927], ["O", 0.6545, 0.4667, 0.7034], ["O", 0.01, 0.4255, 0.7572], ["Al", 0.0316, 0.9996, 0.8657], ["O", 0.7768, 0.0011, 0.7005], ["O", 0.3991, 0.6826, 0.9469], ["O", 0.3338, 0.7907, 0.8759], ["O", 0.9287, 0.6552, 0.7667], ["O", 0.2122, 0.0709, 0.7099], ["O", 0.7271, 0.2596, 0.9203]]}, "structure_after_r2scan": {"lattice_angstrom": [[12.697, 0.0, 0.0], [0.0, 12.697, 0.0], [0.0, 0.0, 35.417]], "sites_fractional": [["Ga", 0.9864, 0.9935, 0.431], ["In", 0.2598, 0.2489, 0.4432], ["Ga", 0.9858, 0.4749, 0.4425], ["In", 0.2733, 0.7125, 0.4667], ["Ga", 0.5671, 0.0338, 0.4426], ["In", 0.7509, 0.2468, 0.4479], ["Ga", 0.5473, 0.5154, 0.4512], ["In", 0.7239, 0.732, 0.4491], ["Sb", 0.1098, 0.3565, 0.399], ["Sb", 0.4086, 0.132, 0.4017], ["Sb", 0.1291, 0.8544, 0.4108], ["Sb", 0.3903, 0.6128, 0.4089], ["Sb", 0.623, 0.3738, 0.402], ["Sb", 0.8818, 0.1381, 0.3963], ["Sb", 0.6162, 0.8684, 0.401], ["Sb", 0.8876, 0.6323, 0.4065], ["Ga", 0.9999, 0.2494, 0.3522], ["In", 0.2523, 0.9974, 0.3629], ["Ga", 0.0037, 0.7533, 0.3597], ["In", 0.2491, 0.4974, 0.3611], ["Ga", 0.5059, 0.259, 0.3556], ["In", 0.7477, 0.9966, 0.3574], ["Ga", 0.4902, 0.7451, 0.3593], ["In", 0.757, 0.5064, 0.36], ["Sb", 0.1164, 0.125, 0.3137], ["Sb", 0.3836, 0.375, 0.3137], ["Sb", 0.1164, 0.625, 0.3137], ["Sb", 0.3836, 0.875, 0.3137], ["Sb", 0.6164, 0.125, 0.3137], ["Sb", 0.8836, 0.375, 0.3137], ["Sb", 0.6164, 0.625, 0.3137], ["Sb", 0.8836, 0.875, 0.3137], ["Ga", 0.0, 0.0, 0.2689], ["In", 0.25, 0.25, 0.2689], ["Ga", 0.0, 0.5, 0.2689], ["In", 0.25, 0.75, 0.2689], ["Ga", 0.5, 0.0, 0.2689], ["In", 0.75, 0.25, 0.2689], ["Ga", 0.5, 0.5, 0.2689], ["In", 0.75, 0.75, 0.2689], ["Sb", 0.1164, 0.375, 0.2241], ["Sb", 0.3836, 0.125, 0.2241], ["Sb", 0.1164, 0.875, 0.2241], ["Sb", 0.3836, 0.625, 0.2241], ["Sb", 0.6164, 0.375, 0.2241], ["Sb", 0.8836, 0.125, 0.2241], ["Sb", 0.6164, 0.875, 0.2241], ["Sb", 0.8836, 0.625, 0.2241], ["Ga", 0.0, 0.25, 0.1793], ["In", 0.25, 0.0, 0.1793], ["Ga", 0.0, 0.75, 0.1793], ["In", 0.25, 0.5, 0.1793], ["Ga", 0.5, 0.25, 0.1793], ["In", 0.75, 0.0, 0.1793], ["Ga", 0.5, 0.75, 0.1793], ["In", 0.75, 0.5, 0.1793], ["Sb", 0.1164, 0.125, 0.1344], ["Sb", 0.3836, 0.375, 0.1344], ["Sb", 0.1164, 0.625, 0.1344], ["Sb", 0.3836, 0.875, 0.1344], ["Sb", 0.6164, 0.125, 0.1344], ["Sb", 0.8836, 0.375, 0.1344], ["Sb", 0.6164, 0.625, 0.1344], ["Sb", 0.8836, 0.875, 0.1344], ["Ga", 0.9987, 0.9982, 0.0884], ["In", 0.2516, 0.245, 0.0898], ["Ga", 0.9963, 0.5018, 0.0915], ["In", 0.2481, 0.7539, 0.0875], ["Ga", 0.5095, 0.9919, 0.0918], ["In", 0.7484, 0.2518, 0.0889], ["Ga", 0.4995, 0.4996, 0.0904], ["In", 0.7501, 0.7538, 0.089], ["Sb", 0.1102, 0.3751, 0.0498], ["Sb", 0.3866, 0.1088, 0.049], ["Sb", 0.1117, 0.8714, 0.0392], ["Sb", 0.3853, 0.6214, 0.044], ["Sb", 0.6001, 0.3677, 0.0447], ["Sb", 0.885, 0.1287, 0.0447], ["Sb", 0.6098, 0.8677, 0.0441], ["Sb", 0.8802, 0.6196, 0.0448], ["Ga", 0.9912, 0.2647, 0.0016], ["In", 0.2599, 0.9943, 0.9984], ["Ga", 0.0247, 0.7081, 0.0002], ["In", 0.2449, 0.4936, 0.0038], ["Ga", 0.4649, 0.2503, 0.0021], ["In", 0.7426, 0.0057, 0.0021], ["Ga", 0.5054, 0.7147, 0.9921], ["In", 0.7237, 0.5087, 0.0051], ["O", 0.8123, 0.4142, 0.8729], ["Ta", 0.2256, 0.8259, 0.8435], ["Ta", 0.5153, 0.3297, 0.8015], ["Ta", 0.4626, 0.7923, 0.5808], ["Al", 0.7571, 0.2912, 0.6051], ["O", 0.8239, 0.4936, 0.5435], ["O", 0.3758, 0.993, 0.7533], ["Ta", 0.0245, 0.9356, 0.5641], ["Ta", 0.2217, 0.2051, 0.7365], ["O", 0.7151, 0.0474, 0.5437], ["O", 0.3567, 0.3323, 0.6191], ["Ta", 0.7119, 0.4962, 0.854], ["Al", 0.2924, 0.5783, 0.5609], ["Ta", 0.8432, 0.8922, 0.848], ["O", 0.089, 0.2449, 0.9646], ["O", 0.8951, 0.9428, 0.5409], ["Al", 0.5212, 0.513, 0.6971], ["O", 0.7105, 0.3296, 0.4991], ["O", 0.9429, 0.9852, 0.8276], ["O", 0.2307, 0.6234, 0.6729], ["O", 0.4197, 0.9261, 0.6034], ["O", 0.5217, 0.4344, 0.4938], ["Al", 0.2735, 0.3154, 0.5782], ["O", 0.5783, 0.0939, 0.6782], ["O", 0.4941, 0.2011, 0.8944], ["Al", 0.4541, 0.441, 0.6125], ["Al", 0.8932, 0.7382, 0.7286], ["Ta", 0.5253, 0.7483, 0.6634], ["Al", 0.0236, 0.558, 0.7659], ["O", 0.8552, 0.8239, 0.6488], ["O", 0.0064, 0.7756, 0.7027], ["O", 0.3468, 0.3251, 0.985], ["O", 0.5561, 0.1973, 0.9669], ["Ta", 0.1121, 0.5573, 0.8556], ["Ta", 0.7853, 0.9854, 0.5024], ["O", 0.1223, 0.0381, 0.5472], ["O", 0.0039, 0.9472, 0.6145], ["Ta", 0.6514, 0.6037, 0.9226], ["O", 0.6692, 0.0298, 0.9429], ["O", 0.8895, 0.1304, 0.7429], ["O", 0.0721, 0.4208, 0.8699], ["Ta", 0.5225, 0.0027, 0.6442], ["O", 0.8703, 0.3135, 0.9777], ["Ta", 0.9462, 0.9858, 0.735], ["O", 0.7629, 0.5722, 0.6308], ["O", 0.5128, 0.6501, 0.7013], ["Al", 0.3996, 0.1236, 0.5072], ["O", 0.8847, 0.399, 0.4667], ["O", 0.962, 0.7606, 0.9563], ["Ta", 0.2295, 0.9613, 0.7468], ["Al", 0.837, 0.3805, 0.5126], ["Al", 0.3701, 0.2026, 0.8736], ["O", 0.1189, 0.6238, 0.7395], ["Ta", 0.8985, 0.5039, 0.5884], ["O", 0.9929, 0.9734, 0.6871], ["O", 0.228, 0.3478, 0.7613], ["O", 0.6549, 0.9515, 0.6298], ["O", 0.3755, 0.6944, 0.5599], ["O", 0.52, 0.4023, 0.5717], ["O", 0.8287, 0.655, 0.6994], ["O", 0.8947, 0.9756, 0.9729], ["O", 0.3465, 0.0938, 0.8432], ["Al", 0.6961, 0.3496, 0.7283], ["O", 0.6776, 0.2609, 0.5651], ["Ta", 0.2001, 0.4602, 0.4958], ["O", 0.5728, 0.324, 0.751], ["Ta", 0.8535, 0.3717, 0.9296], ["O", 0.86, 0.3788, 0.6136], ["Al", 0.8803, 0.6411, 0.8117], ["O", 0.8732, 0.8645, 0.7493], ["O", 0.3057, 0.9051, 0.9514], ["Ta", 0.9513, 0.2882, 0.761], ["O", 0.4925, 0.8863, 0.678], ["Ta", 0.0416, 0.2705, 0.8587], ["Ta", 0.5742, 0.3374, 0.5278], ["O", 0.911, 0.2899, 0.5385], ["O", 0.197, 0.6359, 0.5938], ["O", 0.2677, 0.4331, 0.5503], ["O", 0.2527, 0.5997, 0.5124], ["O", 0.6769, 0.7764, 0.6698], ["O", 0.5353, 0.092, 0.5929], ["O", 0.7435, 0.4844, 0.9463], ["Ta", 0.876, 0.8685, 0.9407], ["Al", 0.991, 0.863, 0.6558], ["Ta", 0.4, 0.0919, 0.7945], ["O", 0.7246, 0.1632, 0.6236], ["Ta", 0.1461, 0.7168, 0.6995], ["O", 0.1446, 0.2565, 0.5682], ["Al", 0.4418, 0.3066, 0.7193], ["O", 0.5724, 0.7349, 0.6095], ["Ta", 0.4006, 0.8275, 0.9258], ["O", 0.2709, 0.2517, 0.9029], ["Al", 0.2947, 0.636, 0.6305], ["O", 0.7413, 0.8323, 0.963], ["Al", 0.3818, 0.2307, 0.6529], ["O", 0.5301, 0.1772, 0.8097], ["Ta", 0.6358, 0.0524, 0.8174], ["O", 0.961, 0.4703, 0.9369], ["O", 0.6647, 0.0987, 0.8666], ["O", 0.0769, 0.974, 0.7592], ["O", 0.1781, 0.2918, 0.8327], ["O", 0.6947, 0.0992, 0.7717], ["O", 0.2343, 0.5076, 0.8301], ["O", 0.3696, 0.0189, 0.5396], ["O", 0.7234, 0.927, 0.8205], ["O", 0.5127, 0.8506, 0.5364], ["O", 0.4228, 0.4388, 0.7137], ["Ta", 0.6189, 0.1678, 0.9197], ["O", 0.2386, 0.1126, 0.7793], ["O", 0.3203, 0.1824, 0.569], ["Al", 0.6642, 0.1227, 0.5795], ["O", 0.2953, 0.4022, 0.4633], ["O", 0.9424, 0.9312, 0.8946], ["Al", 0.6351, 0.2186, 0.6619], ["O", 0.7613, 0.8739, 0.8949], ["O", 0.5974, 0.7377, 0.9094], ["O", 0.4681, 0.0233, 0.4809], ["O", 0.9593, 0.6351, 0.604], ["O", 0.1068, 0.3499, 0.5052], ["O", 0.3853, 0.1005, 0.6368], ["O", 0.7649, 0.5701, 0.813], ["O", 0.9423, 0.2807, 0.8985], ["Al", 0.0878, 0.5215, 0.9433], ["O", 0.1162, 0.6043, 0.9043], ["O", 0.5863, 0.5139, 0.8888], ["O", 0.1515, 0.7036, 0.8364], ["O", 0.311, 0.2544, 0.6952], ["O", 0.6717, 0.3451, 0.6389], ["O", 0.5075, 0.9855, 0.8084], ["O", 0.6306, 0.6174, 0.4683], ["Al", 0.203, 0.1466, 0.5419], ["O", 0.1409, 0.92, 0.867], ["O", 0.3879, 0.2996, 0.837], ["O", 0.815, 0.3389, 0.753], ["O", 0.6144, 0.622, 0.9772], ["O", 0.4177, 0.4357, 0.7912], ["O", 0.526, 0.8485, 0.9655], ["O", 0.3228, 0.8467, 0.488], ["O", 0.2681, 0.1671, 0.4969], ["O", 0.3901, 0.7351, 0.6368], ["O", 0.1917, 0.4301, 0.9518], ["Al", 0.7454, 0.9049, 0.6639], ["O", 0.9078, 0.0106, 0.4727], ["O", 0.2244, 0.8328, 0.7175], ["O", 0.4927, 0.2214, 0.5159], ["O", 0.6946, 0.0796, 0.4654], ["O", 0.624, 0.3924, 0.8267], ["O", 0.884, 0.7585, 0.8358], ["O", 0.0972, 0.7702, 0.6442], ["O", 0.0719, 0.798, 0.5624], ["O", 0.0995, 0.5372, 0.4676], ["O", 0.7143, 0.2297, 0.7032], ["Al", 0.6779, 0.4772, 0.6509], ["O", 0.2498, 0.8844, 0.7966], ["O", 0.7614, 0.6149, 0.888], ["O", 0.9607, 0.2624, 0.813], ["O", 0.7374, 0.8562, 0.4897], ["O", 0.3603, 0.5372, 0.6053], ["O", 0.5025, 0.2706, 0.6741], ["Al", 0.3963, 0.0675, 0.586], ["O", 0.0711, 0.1317, 0.8709], ["O", 0.2653, 0.1304, 0.9676], ["O", 0.5385, 0.5046, 0.6459], ["Al", 0.4193, 0.9165, 0.5089], ["O", 0.1091, 0.5998, 0.9843], ["Al", 0.7905, 0.6936, 0.6559], ["O", 0.999, 0.5647, 0.8185], ["Al", 0.0381, 0.3291, 0.5478], ["Ta", 0.2787, 0.3795, 0.8088], ["Ta", 0.2333, 0.2666, 0.9536], ["O", 0.396, 0.2232, 0.7594], ["Al", 0.079, 0.7047, 0.5995], ["O", 0.5045, 0.9262, 0.9013], ["Al", 0.7517, 0.1111, 0.7267], ["O", 0.0737, 0.2289, 0.7347], ["O", 0.027, 0.4513, 0.5719], ["Ta", 0.6289, 0.8838, 0.9262], ["O", 0.6586, 0.4634, 0.7018], ["O", 0.0077, 0.4234, 0.7586], ["Al", 0.0329, 0.0032, 0.8656], ["O", 0.7764, 0.9966, 0.7], ["O", 0.4048, 0.699, 0.9512], ["O", 0.3374, 0.7972, 0.8769], ["O", 0.9207, 0.6513, 0.7651], ["O", 0.2135, 0.0698, 0.7099], ["O", 0.7214, 0.2692, 0.9201]]}, "definitions": "The barrier for holes is the channel's valence edge less the insulator's, and that for electrons is the insulator's conduction edge less the channel's. By our own rule, the glass's valence edge passes over one filled level for every 20 anions, which in oxides usually puts it 0.2 to 0.7 eV under the highest, and with nitrogen can put it further. Its conduction edge passes over up to as many empty levels that are spread over fewer than ten atoms.", "notes_on_the_results": {"caveats": ["The channel has next to no gap in this calculation, and any that the real one has would lower the barrier for electrons."]}, "run_times": ["r²SCAN and HSE06 on the channel's crystal in our DFT code (8 atoms): 296 s on 16 vCPUs (Intel Xeon).", "melt, quench and vibrations of the glass with PET-MAD, 6 runs (108 atoms): 1,697 to 1,790 s each on 4 vCPUs (AMD EPYC).", "r²SCAN relaxation of the glass in our DFT code, 6 runs (108 atoms): 125 to 575 s each on 16 vCPUs (AMD EPYC).", "levels of the glass in our DFT code, once with HSE06 and twice with dielectric-dependent PBE0, 6 runs (108 atoms): 189 to 618 s each on 16 vCPUs (AMD EPYC, Intel Xeon).", "melt and quench of the insulator on the channel with PET-MAD, 10 runs (274 atoms): 667 to 1,857 s each on 16 vCPUs (AMD EPYC, Intel Xeon).", "r²SCAN relaxation of the stack in our DFT code, 10 runs (274 atoms): 377 to 624 s each on 16 vCPUs (AMD EPYC, Intel Xeon)."]}